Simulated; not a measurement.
{"formula": "LaIrGa5", "space_group": "P4/mmm", "property": "plasma frequency and Fermi velocity", "method": {"name": "r²SCAN", "program": "The DFT code and BoltzTraP2 26.3.1", "known_error": "In our tests on 28 metals, its plasma frequencies missed the measured ones by 13% in the median and were mostly too high, most of all in the magnets Fe and FeSn, at 1.7 and 2.6 times the measured."}, "notes": ["BoltzTraP2 interpolated the bands from 147 irreducible k-points. The sums over the Fermi surface are at 300 K, without spin–orbit coupling. The plasma frequency is Drude's, unscreened. All electrons are taken to have one mean free path λ, which isn't calculated. Correlations that make electrons heavier are left out."], "structure": {"cell": {"a": 4.408, "c": 7.024}, "sites": [["La", "1a", 0, 0, 0], ["Ir", "1b", 0, 0, 0.5], ["Ga", "1c", 0.5, 0.5, 0], ["Ga", "4i", 0, 0.5, 0.3122]], "relaxed_in": "r²SCAN", "starting_structure": "a calculated one from the Alexandria database"}, "values": {"plasma_frequency_eV": 4.84, "rms_fermi_velocity_1e5_m_per_s": 7.6, "resistivity_times_mean_free_path_1e-16_ohm_m2": 16.7, "lowest_plasma_frequency_eV": 3.82, "highest_plasma_frequency_eV": 5.28, "resistivity_times_mean_free_path_along_best_axis_1e-16_ohm_m2": 14.1, "resistivity_times_mean_free_path_along_worst_axis_1e-16_ohm_m2": 26.6}, "ground_state": {"method": "r²SCAN", "program": "dft", "energy_above_hull_meV_per_atom": 64, "magnetic_order": "none"}, "notes_on_the_results": {"notes": ["The plasma frequency is 5.28 eV in the ab plane and 3.82 along c, with a root mean square of 4.84. On their own k-mesh, these sums have 0.30 states per eV and atom at the Fermi level.", "The resistivity times λ is 14.1 × 10⁻¹⁶ Ω m² in the ab plane and 26.6 along c, with a harmonic mean of 16.7."]}, "run_times": {"this_property": ["r²SCAN single point with band energies, 2 runs (7 atoms, 384 k-points): 7 s (bands at 65 k-points) and 16 s (bands at 147 k-points) on 4 vCPUs (AMD EPYC).", "r²SCAN single point with band energies (7 atoms, 384 k-points, bands at 320 k-points): 10 s on 16 vCPUs (AMD EPYC).", "BoltzTraP2, band interpolation and Boltzmann transport, 2 runs (7 atoms, 3 bands): 7 s (65 irreducible k-points) and 7 s (147 irreducible k-points) on 4 vCPUs (AMD EPYC).", "Together these used 5.1 vCPU-minutes."]}}